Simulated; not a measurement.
{"formula": "In2Ta3Cl9", "space_group": "C2/m", "property": "point defect", "of": {"defect": "In vacancy"}, "method": {"name": "r²SCAN+rVV10 supercell at one k-point, searched from several starting structures in PBEsol, corrected for its size, and set against HSE06's band edges", "program": "VASP 6.6.1, with our DFT code for the band edges and the permittivity, and pydefect 0.10.1 for the correction"}, "notes": ["Charges from +3 to −1 were calculated, in a supercell of 56 atoms whose images lie 11.1 Å apart. There, at one mean-value k-point, away from Γ, VASP relaxed eleven defect structures with PBEsol, and then, with r²SCAN+rVV10, the best at each charge that the defect held. A relaxation stops, often at its first step in the second functional, once it is predicted to gain under 4 meV more in the first or 8 meV in the second, and that gain is counted. One that runs out of steps may have up to 50 meV left. The size correction (after Kumagai and Oba) uses a static permittivity of 9.7 to 12.4 by axis.", "The remaining notes are on the crystal's structure and ground state.", "The gap of a halide in r²SCAN+rVV10 is typically 25 to 35% too narrow, by our tests.", "With spin–orbit coupling a gap in r²SCAN+rVV10 is usually too narrow, so it needn't be nearer the real one than the gap without."], "caution": "Some of these results are doubtful; see the notes after them.", "values": {"host_band_gap_eV": 1.67, "stable_charges": [0, -1], "further_charges_may_be_stable": true, "transition_levels": [{"charges": "0/-1", "above_valence_band_eV": null, "below_conduction_band_eV": null}], "formation_energy_with_fermi_level_at_valence_band_top_eV": {"0": null, "-1": 0.49}, "formation_energy_with_fermi_level_in_mid_gap_eV": -0.34, "growth_for_these_energies": {"favours_the_defect": "most", "chemical_potentials_from_elements_at_0_K_eV": {"In": -0.15}, "in_equilibrium_with": ["solid InTa₆Cl₁₈ (structure by analogy)"]}, "opposite_growth": {"chemical_potentials_from_elements_at_0_K_eV": {"In": 0.0}, "in_equilibrium_with": ["elemental In"], "adds_to_formation_energy_eV": 0.16}}, "structure": {"cell": {"a": 11.067, "b": 14.834, "c": 9.483, "beta": 117.2}, "sites": [["In", "8j", 0.1007, 0.1477, 0.34], ["Ta", "4i", 0.3992, 0, 0.1345], ["Ta", "8j", 0.1274, 0.4035, 0.1417], ["Cl", "4g", 0, 0.2686, 0], ["Cl", "4i", 0.1908, 0, 0.6609], ["Cl", "4i", 0.2698, 0, 0.3022], ["Cl", "8j", 0.033, 0.3838, 0.3294], ["Cl", "8j", 0.2096, 0.2218, 0.6745], ["Cl", "8j", 0.2288, 0.1163, 0.9908]], "relaxed_in": "r²SCAN+rVV10", "starting_structure": "a calculated one from the Materials Project"}, "ground_state": {"method": "r²SCAN+rVV10", "program": "our DFT code", "energy_above_hull_meV_per_atom": 0, "magnetic_order": "none"}, "notes_on_the_results": {"notes": ["Aligned by the mean electrostatic potential, HSE06's valence-band top lies 0.12 eV below r²SCAN+rVV10's, and its conduction-band bottom 0.27 eV above r²SCAN+rVV10's, whose gap is 1.28 eV with the supercell's settings. These values leave out spin–orbit coupling, which narrows the ground state's gap by 0.12 eV. Unless it is said below, a deep level stays put while those edges move, so its depth changes by that edge's shift.", "The level (0/−1) isn't settled: at a charge of 0, the search for a trapped hole found only one that has at most a quarter of its orbital on any one atom, and whose depth this method can't give. It isn't known whether the defect can turn positive.", "At a charge of −1, its 5 nearest Cl (at first 2.90 to 3.50 Å away) move by under 0.05 Å on average.", "These further numbers aren't settled. At a charge of 0 the search for a trapped hole found one that is bound by 0.51 eV, but only 12% of it lies on its leading atom. The distortion that traps the hole costs 0.30 eV, so that its light would peak at 0.85 eV.", "These numbers aren't settled, and are only for information. With the Fermi level at the valence-band top, the formation energy came out at 0.34 eV or less at a charge of 0. A bound isn't a run's energy, but that of the next charge with a weakly bound carrier added.", "Cl₂ is taken as no richer than at 1000 K and 1 bar, and all else is at 0 K. With the Fermi level less than 1.17 eV below the conduction-band bottom its energy is below zero, so it would form until it had pushed the Fermi level back."], "on_the_method": {"known_error": "This sort of defect wasn't checked systematically, but donors' levels deeper than 0.1 eV were 0.4 eV from measured ones on average, and anion vacancies' 0.6 eV; formation energies were 0.5 eV off for Schottky and Frenkel pairs, nearly all in halides, and a like calculation of neutral oxygen vacancies was 0.8 eV off."}}, "run_times": {"this_property": ["Our DFT code, r²SCAN single point (28 atoms, 16 k-points): 22 s on 4 vCPUs (AMD EPYC).", "Our DFT code, r²SCAN single point (28 atoms, 60 k-points): 17 s on 16 vCPUs (AMD EPYC).", "Our DFT code, r²SCAN single point with band energies, 2 runs (28 atoms, 16 k-points): 15 s (bands at 15 k-points) and 21 s (bands at 45 k-points) on 16 vCPUs (AMD EPYC).", "Our DFT code, HSE06 single point with band energies (28 atoms, 3×3×3 k-mesh, bands at 3 k-points): 4.2 min on 32 vCPUs (AMD EPYC).", "Our DFT code, r²SCAN single point with band energies (28 atoms, 36 k-points, bands at 4 k-points): 8 s on 16 vCPUs (AMD EPYC).", "Our DFT code, r²SCAN DFPT Γ-point phonons, permittivity and Born charges with their ground state (28 atoms, 36 k-points, further k-points of its own for the field's response): 3.1 min on 16 vCPUs (AMD EPYC).", "pydefect, finite-size charge corrections, 34 runs: 2 to 4 s each on 4 vCPUs (AMD EPYC), summing to 1.7 min.", "Its runs, timed or not, include those on the perfect crystal, and any on an element, but not those behind its hull of competing phases."]}}